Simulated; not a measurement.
{"formula": "InGe6Se8", "space_group": "R-3", "property": "plasma frequency and Fermi velocity", "method": {"name": "r²SCAN+rVV10", "program": "The DFT code and BoltzTraP2 26.3.1", "known_error": "In our tests on 28 metals, its plasma frequencies missed the measured ones by 13% in the median and were mostly too high, most of all in the magnets Fe and FeSn, at 1.7 and 2.6 times the measured."}, "notes": ["BoltzTraP2 interpolated the bands from 274 irreducible k-points. The sums over the Fermi surface are at 300 K, without spin–orbit coupling. The plasma frequency is Drude's, unscreened. All electrons are taken to have one mean free path λ, which isn't calculated. Correlations that make electrons heavier are left out."], "structure": {"cell": {"a": 9.245, "c": 15.333}, "sites": [["In", "3a", 0, 0, 0], ["Ge", "18f", 0.0029, 0.2405, 0.3615], ["Se", "6c", 0, 0, 0.2798], ["Se", "18f", 0.0416, 0.7698, 0.0956]], "relaxed_in": "r²SCAN+rVV10", "starting_structure": "a calculated one from the Alexandria database"}, "values": {"plasma_frequency_eV": 1.36, "rms_fermi_velocity_1e5_m_per_s": 2.23, "resistivity_times_mean_free_path_1e-16_ohm_m2": 62.2, "lowest_plasma_frequency_eV": 1.09, "highest_plasma_frequency_eV": 1.79, "resistivity_times_mean_free_path_along_best_axis_1e-16_ohm_m2": 39.1, "resistivity_times_mean_free_path_along_worst_axis_1e-16_ohm_m2": 88.3}, "ground_state": {"method": "r²SCAN+rVV10", "program": "dft", "energy_above_hull_meV_per_atom": 117, "magnetic_order": "none"}, "notes_on_the_results": {"notes": ["The plasma frequency is 1.09 eV in the ab plane and 1.79 along c, with a root mean square of 1.36. On their own k-mesh, these sums have 0.36 states per eV and atom at the Fermi level.", "The resistivity times λ is 88.3 × 10⁻¹⁶ Ω m² in the ab plane and 39.1 along c, with a harmonic mean of 62.2.", "The remaining notes are on the crystal's structure and ground state.", "The ground state's Fermi level lies about 0.3 eV below a gap of about 0.9 eV, with 1 hole between them for every 15 atoms."]}, "run_times": {"this_property": ["r²SCAN+rVV10 single point with band energies, 5 runs (15 atoms, 162 k-points): from 12 s (bands at 37 k-points) to 58 s (bands at 320 k-points) on 16 vCPUs (AMD EPYC), summing to 3.2 min.", "BoltzTraP2, band interpolation and Boltzmann transport, 3 runs (15 atoms, 3 bands): from 2 s (37 irreducible k-points) to 2 s (274 irreducible k-points) on 4 vCPUs (AMD EPYC), summing to 6 s.", "Together these used 51 vCPU-minutes."]}}